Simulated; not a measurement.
{"reaction": "[Rh(H₂O)₆]³⁺ + NH₃ ⇌ [Rh(NH₃)(H₂O)₅]³⁺ + H₂O", "what": "Binding of NH₃, to give Rh(III) with 1 × ammonia, at a net charge of +3", "ligand": {"name": "ammonia", "as_a_neutral_molecule": "NH₃", "SMILES_without_its_movable_protons,_and_with_its_donors_numbered": "[NH3:1]"}, "about": "An equilibrium in water at 25 °C and infinite dilution, of the sort that decides what wet etches, cleans and polishes dissolve and keep in solution. A complex here has one central atom, and is given in its lowest form found, with whatever number of bound waters that has. Ions and ligands are crossed to fill series, so many of these species would really precipitate, polymerise or react further, or form too slowly to be seen, and none of that is considered.", "series": ["Binding of NH₃, to give M(III) with 1 × ammonia, at a net charge of +3", "Binding of L, with a charge of 0, to give Rh(III) with 1 × L, at a net charge of +3", "Binding of NH₃, to give Rh(III) with n × ammonia, at a net charge of +3"], "method": {"solvent": "There are two models of the water, both inside a continuum. The fuller one gives each solute 12 explicit outer waters, beyond any that are bound to its centre. The other has no outer waters. The continuum has no hydrogen bonds, and hydrates small or highly charged ions too weakly, so without outer waters a reaction that neutralises charge is often too favourable by many powers of ten.", "structures": "The learned potential OrbMol-v2, with a cheap continuum and corrections from DFT, searched the number of bound waters, the donors, the protons' places, the shape and the conformation. The lowest forms were then relaxed in B3LYP-D4 by PySCF, in C-PCM water with SMD's radii, with def2-SVP on H to F, def2-TZVP on heavier atoms (less the main groups' f functions), and diffuse functions on N, chalcogens and halogens. They were ranked by their free energy in ωB97M-V, the main method, less 8 kJ/mol for each bound water, which is our estimate of its gain from outer waters. The lowest was given outer waters, as were any close second and any likely form with one or two more bound waters, which may last only among outer ones. The lowest of those was then taken, by that method and the potential's vibrations, or by DFT's own where those were in doubt. It's used in every method. The model with no outer waters uses the form from which that cluster was begun, which needn't be its own lowest. Except under its clusters, a species is described below as it is with no outer waters.", "outer_waters": "The learned potential searched about 250 arrangements of the outer waters on that form, and B3LYP-D4 relaxed the whole of the likeliest cluster in which the solute keeps its protons and ligands. Its vibrations are from one-sided differences of DFT's forces, less the potential's estimate of their anharmonic error. A solute X has the chemical potential of X(H₂O)₁₂, less that of (H₂O)₁₂ at a twelfth of the liquid's concentration. One minimum so stands for the liquid's many arrangements. Bound waters may come off as it relaxes, which leaves more than 12 outer ones, and those further ones are subtracted at water's own chemical potential. The solute's conformation isn't searched again among the waters, so it may keep an inner hydrogen bond that they would really open. A free ligand, or an ion with only water's ligands, usually has the mean of two or three independent searches. Any CCSD(T) value with outer waters is ωB97M-V's, plus what CCSD(T) changes in the reaction without them, in which each proton is for this counted as H₃O⁺ less H₂O. There is none if a species has another form among the waters.", "free_energies": "All methods share the terms for nuclear motion: a rigid rotor with B3LYP-D4's unscaled harmonic vibrations, from differences of its forces, with Grimme's free-rotor entropy for modes under about 100 cm⁻¹. Small imaginary wavenumbers, which waters' nearly free turns often give, count as real. The terms include the spin's multiplicity and the symmetry number, which for a complex and its clusters is that of its donors on the nearest ideal polyhedron, halved if it's chiral and its ligand isn't. A linear complex has the whole molecule's, if that is larger. Other forms, conformers and orbital degeneracy aren't counted. Solutes are at 1 mol/L, and water is the pure liquid.", "energies": "Final energies are single points by PySCF, in the def2-TZVPD basis with density fitting, in SMD's continuum of water at 25 °C, with SMD18's radii for Br and I and at least 2 Å for each metal. Elements past Kr have def2's scalar-relativistic core potentials, and there is no other relativity, no spin–orbit coupling and no counterpoise correction. The second continuum is C-PCM, with 1.2 times the van der Waals radii (1.32 Å for H, and at least 2.4 Å for metals) and no surface tensions. The values in a vacuum are on the same structures. There most ions with two or more negative charges don't bind their last electrons, which only the basis holds in. CCSD(T) is a composite estimate of its basis limit in a vacuum, with ωB97M-V's solvation energy added: Hartree–Fock in quadruple zeta, MP2's correlation extrapolated from triple and quadruple zeta (both by PySCF), and Psi4's DLPNO-CCSD(T) less its local MP2 in triple zeta, with its normal cut-offs, but for a tight one on pairs and looser ones on triples. The bases are jun-cc-pV(n+d)Z for H, B to F and Al to Cl, cc-pwCVnZ for the d block, and aug-cc-pwCVnZ less its highest diffuse shell for the heavier p block, with core potentials from Cu on. The d block's outer cores and the heavier p block's d shells are correlated, and other cores are frozen. On 14 small reactions of ours, the local approximation was 0.014 eV (0.6% of their mean size) from canonical CCSD(T) on average, and at most 0.04 eV (3%), and bound every complex a little too weakly.", "water": "With outer waters, a water molecule's chemical potential is the step from (H₂O)₁₂ to (H₂O)₁₃, by the means of about 16 searches of each. Without them, it's that of one molecule in the continuum, at 55.34 mol/L.", "properties": "Charges, spins and Wiberg's bond orders are of ωB97M-V's orbitals in SMD, in intrinsic atomic orbitals that are built on the free atoms' Hartree–Fock orbitals. The frontier levels are that calculation's too, where the lowest empty one is often a diffuse state, and the dipole is about the centre of mass.", "tests": "Of 464 species that were searched again with twice the starts, 13 came out over 14 kJ/mol lower with outer waters, which is 2.5 powers of ten in a constant, and 13 as much higher. The largest fall was 25 kJ/mol. Of 925 searches of outer waters on ions that had several, 1 ended over 25 kJ/mol above their middle one, or the lower of two. Such a stray is left out, but wouldn't be noticed in a complex with a ligand, which nearly always has only one. In 189 reactions with no outer waters, ωB97M-V/def2-QZVPPD was 2.9 kJ/mol from the main method on average (4.2% of their free energies' mean size). In 189 reactions with no outer waters, ωB97M-V by Psi4 was 0.9 kJ/mol from the main method on average (1.3% of their free energies' mean size).", "runs": "The runs below include those on rival forms, whose warnings needn't apply to the forms that are used."}, "results": [{"model": "with 12 outer waters", "equation": "[Rh(H₂O)₆]³⁺ + NH₃ ⇌ [Rh(NH₃)(H₂O)₅]³⁺ + H₂O", "known_error": "Against 553 binding constants that were measured, or follow from measured constants, ωB97M-V's values with 12 outer waters were 2.5 powers of ten off on average (50% of their mean size), with a mean error of +1.8. The other methods' average misses were: PBE0-D3(BJ) 3.3, r²SCAN-D4 2.9, CCSD(T) 2.5 (on 131). Between like-charged cases that differ only in the ion or the ligand, the 2741 changes were off by 67% of their measured mean size, and 92% of the 1754 of a power of ten or more had the right sign. Within one oxidation state, the 2708 changes were off by 67% of their measured mean size, and 92% of the 1736 of a power of ten or more had the right sign. The check of ωB97M-V, whose marks were 2 powers of ten, 50% and 85%, was missed. For the 270 with a ligand that we class, like this one, as binding by one donor, the mean error was +0.3, with a standard deviation of 1.9. For the 23 with this ligand, the mean error was +1.3, with a standard deviation of 1.1. Too few have this case's charges or this ion to give an error for those.", "scatter": "Independent searches of one solute's outer waters scatter by about 6 kJ/mol, which here is a standard deviation of about 1.3 in the value.", "log₁₀ K of binding": {"ωB97M-V": 12.0, "PBE0-D3(BJ)": 12.9, "r²SCAN-D4": 11.7, "CCSD(T)": 13.2}, "agreement": "The 4 methods agree in sign, and span 1.5, or 12% of ωB97M-V's value. They share the structures and the model of the water, whose errors aren't in that spread."}, {"model": "with no outer waters", "equation": "[Rh(H₂O)₆]³⁺ + NH₃ ⇌ [Rh(NH₃)(H₂O)₅]³⁺ + H₂O", "known_error": "Against 553 binding constants that were measured, or follow from measured constants, ωB97M-V's values with no outer waters were 9.3 powers of ten off on average (185% of their mean size), with a mean error of +9.3. The other methods' average misses were: PBE0-D3(BJ) 10.0, r²SCAN-D4 10.1, LC-ωPBE-D3(BJ) 10.4, CCSD(T) 9.1 (on 188). Between like-charged cases that differ only in the ion or the ligand, the 2741 changes were off by 121% of their measured mean size, and 93% of the 1754 of a power of ten or more had the right sign. Within one oxidation state, the 2708 changes were off by 120% of their measured mean size, and 93% of the 1736 of a power of ten or more had the right sign. The check of ωB97M-V, whose marks were 2 powers of ten, 50% and 85%, was missed. For the 270 with a ligand that we class, like this one, as binding by one donor, the mean error was +6.9, with a standard deviation of 5.1. For the 23 with this ligand, the mean error was +3.0, with a standard deviation of 1.5. Too few have this case's charges or this ion to give an error for those.", "log₁₀ K of binding": {"ωB97M-V": 14.2, "PBE0-D3(BJ)": 15.5, "r²SCAN-D4": 14.7, "LC-ωPBE-D3(BJ)": 15.4, "CCSD(T)": 15.4}, "agreement": "The 5 methods agree in sign, and span 1.3, or 9% of ωB97M-V's value. They share the structures and the model of the water, whose errors aren't in that spread.", "in_another_continuum": {"ωB97M-V in C-PCM": 16.0}}], "free_energy's_parts_kJ_per_mol": {"ωB97M-V energy in a vacuum": -117.5, "ωB97M-V SMD solvation": 26.8, "B3LYP-D4 nuclear motion, with spin and symmetry": 9.4, "total with no outer waters": -81.3, "ωB97M-V change to the model with outer waters": 12.9, "total with 12 outer waters": -68.5}, "species": [{"species": "[Rh(H₂O)₆]³⁺", "spin": "singlet", "spins_tried": ["singlet"], "coordination_number": 6, "shape": "octahedral", "bonds_to_the_centre": [{"donor": "H₂O", "B3LYP-D4_lengths_Å": [2.039, 2.039, 2.04, 2.04, 2.041, 2.042], "ωB97M-V_bond_orders": [0.37, 0.37, 0.37, 0.37, 0.37, 0.37]}], "ωB97M-V_charges_e": {"Rh": 1.47, "H₂O, on average": 0.26}, "most_positive_proton": {"on": "O", "ωB97M-V_charge_e": 0.458, "B3LYP-D4_bond_length_Å": 0.976}, "ωB97M-V_levels_eV": {"highest filled": -11.937, "lowest empty": -0.807}, "ωB97M-V_dipole_D": 5.54, "ωB97M-V_SMD_solvation_energy_kJ_per_mol": -2022.3, "CCSD_T1_diagnostic": 0.0169, "B3LYP-D4_zero_point_energy_kJ_per_mol": 412.5, "symmetry_number": 24, "searched": {"relaxations by the learned potential": 264, "constitutions ranked by DFT": 4, "forms that DFT began to relax": 5}, "its_clusters_with_outer_waters": [{"hydrogen_bonds_given_to_the_outer_waters": 12, "hydrogen_bonds_taken_from_them": 3, "ωB97M-V_charge_on_them_e": 1.0, "B3LYP-D4_bonds_to_the_centre_Å": {"H₂O": [2.039, 2.041, 2.051, 2.056, 2.058, 2.059]}, "ωB97M-V_chemical_potential_less_that_with_no_outer_waters_kJ_per_mol": -100.4}, {"hydrogen_bonds_given_to_the_outer_waters": 12, "hydrogen_bonds_taken_from_them": 4, "ωB97M-V_charge_on_them_e": 0.99, "B3LYP-D4_bonds_to_the_centre_Å": {"H₂O": [2.039, 2.042, 2.045, 2.051, 2.061, 2.067]}, "ωB97M-V_chemical_potential_less_that_with_no_outer_waters_kJ_per_mol": -102.0}, {"hydrogen_bonds_given_to_the_outer_waters": 12, "hydrogen_bonds_taken_from_them": 3, "ωB97M-V_charge_on_them_e": 1.0, "B3LYP-D4_bonds_to_the_centre_Å": {"H₂O": [2.043, 2.046, 2.048, 2.051, 2.059, 2.06]}, "ωB97M-V_chemical_potential_less_that_with_no_outer_waters_kJ_per_mol": -105.0}]}, {"species": "NH₃", "spin": "singlet", "most_positive_proton": {"on": "N", "ωB97M-V_charge_e": 0.304, "B3LYP-D4_bond_length_Å": 1.023}, "ωB97M-V_most_negative_donor's_charge_e": -0.91, "ωB97M-V_levels_eV": {"highest filled": -10.225, "lowest empty": 1.528}, "ωB97M-V_dipole_D": 2.06, "ωB97M-V_SMD_solvation_energy_kJ_per_mol": -13.8, "CCSD_T1_diagnostic": 0.0081, "B3LYP-D4_zero_point_energy_kJ_per_mol": 88.7, "symmetry_number": 3, "searched": {"relaxations by the learned potential": 88, "constitutions ranked by DFT": 1, "forms that DFT began to relax": 1}, "its_clusters_with_outer_waters": [{"hydrogen_bonds_given_to_the_outer_waters": 0, "hydrogen_bonds_taken_from_them": 1, "ωB97M-V_charge_on_them_e": -0.11, "ωB97M-V_chemical_potential_less_that_with_no_outer_waters_kJ_per_mol": 13.4}, {"hydrogen_bonds_given_to_the_outer_waters": 0, "hydrogen_bonds_taken_from_them": 1, "ωB97M-V_charge_on_them_e": -0.12, "ωB97M-V_chemical_potential_less_that_with_no_outer_waters_kJ_per_mol": 7.4}, {"hydrogen_bonds_given_to_the_outer_waters": 1, "hydrogen_bonds_taken_from_them": 1, "ωB97M-V_charge_on_them_e": -0.1, "ωB97M-V_chemical_potential_less_that_with_no_outer_waters_kJ_per_mol": 12.0}]}, {"species": "[Rh(NH₃)(H₂O)₅]³⁺", "spin": "singlet", "spins_tried": ["singlet"], "coordination_number": 6, "shape": "octahedral", "opposite_each_other": ["H₂O and H₂O", "H₂O and H₂O", "H₂O and NH₃"], "bonds_to_the_centre": [{"donor": "NH₃", "B3LYP-D4_lengths_Å": [2.025], "ωB97M-V_bond_orders": [0.54]}, {"donor": "H₂O", "B3LYP-D4_lengths_Å": [2.044, 2.045, 2.047, 2.047, 2.096], "ωB97M-V_bond_orders": [0.36, 0.37, 0.36, 0.36, 0.28]}], "ωB97M-V_charges_e": {"Rh": 1.4, "NH₃": 0.4, "H₂O, on average": 0.24}, "most_positive_proton": {"on": "O", "ωB97M-V_charge_e": 0.457, "B3LYP-D4_bond_length_Å": 0.976}, "ωB97M-V_levels_eV": {"highest filled": -11.783, "lowest empty": -0.661}, "ωB97M-V_dipole_D": 1.37, "ωB97M-V_SMD_solvation_energy_kJ_per_mol": -1978.5, "CCSD_T1_diagnostic": 0.0167, "B3LYP-D4_zero_point_energy_kJ_per_mol": 448.9, "symmetry_number": 4, "searched": {"relaxations by the learned potential": 132, "constitutions ranked by DFT": 2, "forms that DFT began to relax": 6}, "B3LYP-D4_harmonic_wavenumbers_cm⁻¹": "49 88 138 141 161 170 174 180 194 206 211 224 240 244 256 417 461 468 473 473 531 617 674 678 688 709 777 827 838 851 864 886 920 1323 1568 1574 1594 1606 1608 1608 1621 3419 3529 3530 3682 3683 3688 3690 3704 3753 3753 3754 3757 3777", "B3LYP-D4_atoms_Å": "Rh 0.000 0.000 0.000; N -1.518 1.087 0.784; H -2.079 0.530 1.438; H -1.175 1.911 1.292; H -2.143 1.420 0.040; O -1.321 -1.521 -0.346; O 1.290 1.549 0.357; O 1.598 -1.080 -0.820; O -0.422 0.821 -1.827; O 0.430 -0.853 1.808; H -0.321 -1.336 2.200; H 1.371 1.797 1.297; H 1.837 -1.871 -0.304; H -0.880 -2.344 -0.629; H -0.427 0.166 -2.551; H 0.726 -0.217 2.487; H 0.218 1.509 -2.092; H -1.981 -1.319 -1.036; H 2.196 1.350 0.054; H 1.436 -1.391 -1.729", "its_clusters_with_outer_waters": [{"hydrogen_bonds_given_to_the_outer_waters": 10, "hydrogen_bonds_taken_from_them": 1, "ωB97M-V_charge_on_them_e": 0.89, "B3LYP-D4_bonds_to_the_centre_Å": {"NH₃": [2.033], "H₂O": [2.041, 2.05, 2.052, 2.06, 2.09]}, "ωB97M-V_chemical_potential_less_that_with_no_outer_waters_kJ_per_mol": -87.7}], "the_first_cluster's_B3LYP-D4_atoms_Å": "Rh 0.000 0.000 0.000; N -1.668 0.621 0.982; H -2.428 -0.056 0.868; H -1.504 0.736 1.987; H -1.995 1.521 0.615; O -1.070 -1.585 -0.744; O 0.973 1.673 0.676; O 1.711 -0.637 -1.017; O -0.579 1.182 -1.584; O 0.605 -1.113 1.600; H 0.163 -2.013 1.676; H 0.995 1.873 1.650; H 2.050 -1.539 -0.758; H -0.579 -2.460 -0.720; H -1.004 0.629 -2.286; H 0.420 -0.673 2.488; H 0.215 1.611 -2.036; H -1.264 -1.426 -1.706; H 1.900 1.742 0.321; H 1.572 -0.663 -2.013; O 0.172 -3.924 -0.663; H -0.029 -4.588 -1.340; H 1.147 -3.749 -0.702; O 1.409 4.633 -3.986; H 0.584 5.111 -3.802; H 1.459 4.598 -4.955; O 3.254 1.591 -0.687; H 3.050 0.640 -0.827; H 4.172 1.644 -0.380; O 0.128 -0.046 3.952; H -0.815 -0.054 4.177; H 0.365 0.903 3.836; O -0.453 -3.512 1.950; H -1.413 -3.476 2.084; H -0.331 -3.877 1.044; O 2.721 -3.063 -0.557; H 3.184 -3.234 0.277; H 3.380 -3.214 -1.280; O -1.279 -0.788 -3.276; H -0.358 -0.808 -3.639; H -1.895 -0.927 -4.010; O 1.526 2.155 -2.826; H 1.480 3.052 -3.238; H 2.260 2.173 -2.179; O 4.447 -3.351 -2.664; H 4.582 -4.278 -2.922; H 5.335 -3.027 -2.438; O 1.367 -0.495 -3.629; H 1.529 0.474 -3.636; H 2.113 -0.935 -4.112; O 0.988 2.452 3.249; H 1.859 2.704 3.597; H 0.428 3.237 3.367; O 3.368 -1.892 -4.800; H 3.798 -2.399 -4.073; H 4.081 -1.375 -5.203"}], "run_times": ["a search by a learned potential (OrbMol-v2, with a cheap continuum), with single points by B3LYP-D4 in C-PCM water in PySCF, 3 runs (3 to 19 atoms): 18 to 146 s each on 8 vCPUs (AMD EPYC, Intel Xeon).", "relaxation of the likeliest forms by B3LYP-D4 in C-PCM water, in PySCF, 2 runs (19 to 20 atoms): 352 to 506 s each on 8 vCPUs (AMD EPYC).", "a search by a learned potential (OrbMol-v2, with a cheap continuum), with single points and forces by B3LYP-D4 in C-PCM water in PySCF, 2 runs (19 to 20 atoms): 122 to 195 s each on 8 vCPUs (AMD EPYC).", "relaxation of the likeliest forms by B3LYP-D4 in C-PCM water, in PySCF, 2 runs (3 to 4 atoms): 17 to 23 s each on 4 vCPUs (AMD EPYC).", "vibrations by B3LYP-D4 in C-PCM water, in PySCF, 2 runs (3 to 4 atoms): 5 to 7 s each on 4 vCPUs (AMD EPYC).", "def2-TZVPD single points in PySCF, in four functionals in SMD water, and in ωB97M-V also in C-PCM and a vacuum, 10 runs (3 to 20 atoms): 11 to 569 s each on 4 vCPUs (AMD EPYC).", "vibrations by B3LYP-D4 in C-PCM water, in PySCF, 2 runs (19 to 20 atoms): 204 to 362 s each on 16 vCPUs (AMD EPYC).", "a search of outer waters by a learned potential (OrbMol-v2, with a cheap continuum), 7 runs (40 to 56 atoms): 498 to 1,091 s each on 32 vCPUs (AMD EPYC, Intel Xeon).", "relaxation with outer waters by B3LYP-D4 in C-PCM water, in PySCF, 7 runs (40 to 56 atoms): 252 to 1,258 s each on 16 vCPUs (AMD EPYC).", "vibrations with outer waters by B3LYP-D4 in C-PCM water, in PySCF, 11 runs (40 to 56 atoms): 763 to 2,317 s each on 32 vCPUs (AMD EPYC, Intel Xeon).", "def2-TZVPD single points in PySCF, in three functionals in SMD water, 4 runs (55 to 56 atoms): 1,071 to 1,508 s each on 16 vCPUs (AMD EPYC).", "def2-TZVPD single points in PySCF, in three functionals in SMD water, 3 runs (40 atoms): 663 to 699 s each on 8 vCPUs (AMD EPYC)."]}